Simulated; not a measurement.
{"pair": "N–Ni", "atomic_numbers": [7, 28], "series": ["Short-range repulsion between N and another atom", "Short-range repulsion between Ni and another atom"], "about": "The energy of two neutral atoms as they're pushed together, over that of the separate atoms in the same method. It sets how an ion scatters and slows in plasma etching, sputtering and implantation. Each value is that of the lowest electronic state found with the nuclei at rest. A real collision can be too fast to stay in that state, and can eject electrons, and in a solid the neighbours change the last few eV.", "method": "All-electron calculations in PySCF, spin-unrestricted, with scalar relativity (spin-free X2C), Gaussian nuclei, density fitting and no spin–orbit coupling. The basis is Dyall's uncontracted all-electron triple-zeta one, to which we added even-tempered diffuse functions, and d and f functions in its gaps. It has no counterpoise correction. Of the functionals, r²SCAN is the main one, and only ωB97M-V has a term for dispersion.", "search": "At each distance r²SCAN searched the spins and the numbers of filled σ, π, δ and φ orbitals, in the like double-zeta basis, with real orbitals and the symmetry C2v. It moved one electron at a time, tried the neighbouring distances' configurations and orbitals, and tried opposite spins on the two atoms. The other methods ranked up to twelve of its configurations within 2 eV of its lowest, in that basis. Its own lowest few and each of theirs were then run in the triple-zeta basis, where each method gives its lowest. They all start from r²SCAN's orbitals, so they can miss a state that it puts higher or lacks, as where Hartree–Fock would part the two spins further, or slide into another of the same symmetry. No solution's stability was tested, so one may be a saddle point, and too high. For each free atom, up to eight within 2 eV were run in every method. A d-block atom was also run from every high-spin filling of its s and d orbitals, and of their hybrids. Under about 100 eV, Hartree–Fock then made a like search of its own for the pair, and gives the lower of its two results. MP2 and CCSD(T) weren't run on that search's states.", "correlated_methods": "CCSD(T) is unrestricted MP2 in the triple-zeta basis, plus the difference between CCSD(T) and MP2 in the double-zeta one, without its highest empty orbitals. For the pair it's the lowest over the configurations that are lowest in r²SCAN, ωB97M-V or MP2. A run with an amplitude over 0.6 has broken down, and isn't counted, for the pair or for an atom. CCSD(T) also needs the same Hartree–Fock determinant in both bases. So under 100 eV it isn't given where a jump in the difference between their MP2 correlation energies suggests otherwise, as at about 0.2% of points. MP2 and CCSD(T) correlate all 35 electrons.", "formulas": "ZBL, Kr–C and Molière aren't calculations of this pair. They're the general screened Coulomb formulas that simulators of sputtering and implantation use, with the last two on Firsov's screening length, as in SDTrimSP's manual (Mutzke et al., report IPP 2019-02).", "numerical_checks": "A sample of 89 pairs was searched again, about twice as widely. Atoms with open d shells are the hardest to search, and there is one such atom in 39 of those pairs, and two in 14. Of the sample's 1845 distances, the second search was over 0.05 eV lower at 5 (at worst by 0.08 eV, for Mg–La at 2.2 Å, or 4% of its energy of 2.11 eV), and the first at 4 (at worst by 0.12 eV, for Br–Zr at 2 Å, or 7.1% of its energy of -1.67 eV). At 24 test geometries of 12 pairs, a much finer grid, exact integrals on the same density, and dropping fewer nearly dependent functions each moved r²SCAN's repulsion by at most 0.004 eV, and at most 0.7%.", "lab_check": "This sort of pair hasn't been checked against measurements, which we have only for pairs of noble gases. Pairs of noble gases missed our check against 26 curves of 14 pairs, which were fitted to the scattering of fast beams between 1954 and 1974, and mostly come from one review (Leonas, Sov. Phys. Usp. 15, 266 (1973)). At the middles of those curves, from 0.4 to 78 eV, r²SCAN's closest approach is off by a mean 5.4% (the mark was 5%, the signed mean is +3.7% and the worst 13%), CCSD(T)'s by 5.4% and the ZBL formula's by 9.7%. In its changes between pairs, of a mean 0.61 Å, r²SCAN is off by 21% (the mark was a third), with the right sign in 219 of the 222 over 0.1 Å.", "doubts": ["Some of these results are doubtful; see the notes after them."], "free_atoms_in_r²SCAN": {"N": {"spin": 3, "highest_filled_level_eV": -8.89}, "Ni": {"spin": 2, "highest_filled_level_eV": -5.02}}, "energies_eV": [{"distance_Å": 0.125, "r²SCAN": 9501.8, "LDA": 9493.7, "PBE0": 9501.0, "ωB97M-V": 9503.5, "Hartree–Fock": 9506.5, "MP2": 9503.7, "CCSD(T)": 9502.8, "ZBL": 9458.1, "Kr–C": 9638.8, "Molière": 9224.6}, {"distance_Å": 0.15, "r²SCAN": 6876.2, "LDA": 6868.7, "PBE0": 6875.4, "ωB97M-V": 6877.7, "Hartree–Fock": 6880.1, "MP2": 6877.9, "CCSD(T)": 6876.8, "ZBL": 6883.6, "Kr–C": 7030.2, "Molière": 6738.2}, {"distance_Å": 0.2, "r²SCAN": 3897.3, "LDA": 3891.2, "PBE0": 3896.6, "ωB97M-V": 3898.3, "Hartree–Fock": 3899.1, "MP2": 3897.8, "CCSD(T)": 3896.7, "ZBL": 4004.9, "Kr–C": 4129.3, "Molière": 3978.0}, {"distance_Å": 0.25, "r²SCAN": 2401.7, "LDA": 2396.3, "PBE0": 2401.1, "ωB97M-V": 2402.6, "Hartree–Fock": 2402.7, "MP2": 2401.9, "CCSD(T)": 2400.8, "ZBL": 2527.9, "Kr–C": 2643.0, "Molière": 2575.6}, {"distance_Å": 0.3, "r²SCAN": 1587.7, "LDA": 1582.6, "PBE0": 1587.1, "ωB97M-V": 1588.7, "Hartree–Fock": 1588.8, "MP2": 1588.1, "CCSD(T)": 1587.1, "ZBL": 1684.8, "Kr–C": 1788.4, "Molière": 1776.4}, {"distance_Å": 0.35, "r²SCAN": 1105.2, "LDA": 1100.3, "PBE0": 1104.7, "ωB97M-V": 1106.2, "Hartree–Fock": 1107.2, "MP2": 1106.1, "CCSD(T)": 1105.2, "ZBL": 1168.7, "Kr–C": 1258.4, "Molière": 1282.2}, {"distance_Å": 0.4, "r²SCAN": 787.4, "LDA": 782.6, "PBE0": 787.0, "ωB97M-V": 788.4, "Hartree–Fock": 790.8, "MP2": 788.9, "CCSD(T)": 788.2, "ZBL": 836.4, "Kr–C": 911.7, "Molière": 957.1}, {"distance_Å": 0.45, "r²SCAN": 556.4, "LDA": 552.4, "PBE0": 556.3, "ωB97M-V": 557.6, "Hartree–Fock": 560.3, "MP2": 557.6, "CCSD(T)": 557.5, "ZBL": 613.8, "Kr–C": 675.9, "Molière": 732.6}, {"distance_Å": 0.5, "r²SCAN": 390.1, "LDA": 386.9, "PBE0": 389.9, "ωB97M-V": 391.0, "Hartree–Fock": 392.5, "MP2": 390.5, "CCSD(T)": 390.5, "ZBL": 460.0, "Kr–C": 510.6, "Molière": 571.6}, {"distance_Å": 0.6, "r²SCAN": 197.5, "LDA": 195.1, "PBE0": 197.5, "ωB97M-V": 198.3, "Hartree–Fock": 200.0, "MP2": 197.6, "CCSD(T)": 197.8, "ZBL": 271.5, "Kr–C": 304.8, "Molière": 362.7}, {"distance_Å": 0.7, "r²SCAN": 105.3, "LDA": 103.1, "PBE0": 105.3, "ωB97M-V": 105.9, "Hartree–Fock": 108.6, "MP2": 105.2, "CCSD(T)": 105.7, "ZBL": 168.7, "Kr–C": 190.8, "Molière": 238.9}, {"distance_Å": 0.8, "r²SCAN": 58.49, "LDA": 56.43, "PBE0": 58.64, "ωB97M-V": 59.09, "Hartree–Fock": 62.87, "MP2": 58.22, "CCSD(T)": 59.11, "ZBL": 108.9, "Kr–C": 124.0, "Molière": 161.4}, {"distance_Å": 0.9, "r²SCAN": 32.78, "LDA": 30.77, "PBE0": 33.05, "ωB97M-V": 33.43, "Hartree–Fock": 38.19, "MP2": 32.45, "CCSD(T)": 33.57, "ZBL": 72.36, "Kr–C": 82.95, "Molière": 111.0}, {"distance_Å": 1.0, "r²SCAN": 17.57, "LDA": 15.6, "PBE0": 17.96, "ωB97M-V": 18.32, "Hartree–Fock": 23.83, "MP2": 17.31, "CCSD(T)": 18.49, "ZBL": 49.24, "Kr–C": 56.82, "Molière": 77.35}, {"distance_Å": 1.1, "r²SCAN": 8.296, "LDA": 6.364, "PBE0": 8.799, "ωB97M-V": 9.143, "Hartree–Fock": 15.22, "MP2": 8.034, "CCSD(T)": 9.298, "ZBL": 34.17, "Kr–C": 39.67, "Molière": 54.48}, {"distance_Å": 1.2, "r²SCAN": 2.745, "LDA": 0.84, "PBE0": 3.328, "ωB97M-V": 3.654, "Hartree–Fock": 10.2, "MP2": 1.432, "CCSD(T)": 3.781, "ZBL": 24.1, "Kr–C": 28.11, "Molière": 38.7}, {"distance_Å": 1.3, "r²SCAN": -0.398, "LDA": -2.283, "PBE0": 0.232, "ωB97M-V": 0.532, "Hartree–Fock": 7.373, "MP2": -2.405, "CCSD(T)": 0.653, "ZBL": 17.26, "Kr–C": 20.17, "Molière": 27.68}, {"distance_Å": 1.4, "r²SCAN": -2.01, "LDA": -3.876, "PBE0": -1.362, "ωB97M-V": -1.091, "Hartree–Fock": 5.07, "MP2": -4.268, "CCSD(T)": -1.131, "ZBL": 12.52, "Kr–C": 14.61, "Molière": 19.92}], "closest_approach": {"about": "The turning point of a head-on collision with that energy in the centre-of-mass frame, by interpolating each method's energies.", "values": [{"energy_eV": 1, "distance_Å": {"r²SCAN": 1.248, "LDA": 1.196, "PBE0": 1.269, "ωB97M-V": 1.28, "MP2": 1.209, "CCSD(T)": 1.286, "ZBL": 2.338, "Kr–C": 2.31, "Molière": 2.368}, "formulas'_errors_in_%_of_r²SCAN's_distance": {"ZBL": 87.4, "Kr–C": 85.2, "Molière": 89.8}, "of_the_methods_but_Hartree–Fock": {"spread_in_%_of_r²SCAN's_distance": 7.2, "against_ZBL": "all stop the atoms closer together"}}, {"energy_eV": 3, "distance_Å": {"r²SCAN": 1.194, "LDA": 1.154, "PBE0": 1.208, "ωB97M-V": 1.217, "MP2": 1.171, "CCSD(T)": 1.22, "ZBL": 1.895, "Kr–C": 1.924, "Molière": 2.003}, "formulas'_errors_in_%_of_r²SCAN's_distance": {"ZBL": 58.8, "Kr–C": 61.2, "Molière": 67.7}, "of_the_methods_but_Hartree–Fock": {"spread_in_%_of_r²SCAN's_distance": 5.5, "against_ZBL": "all stop the atoms closer together"}}, {"energy_eV": 10, "distance_Å": {"r²SCAN": 1.077, "LDA": 1.054, "PBE0": 1.084, "ωB97M-V": 1.088, "Hartree–Fock": 1.206, "MP2": 1.076, "CCSD(T)": 1.09, "ZBL": 1.472, "Kr–C": 1.521, "Molière": 1.615}, "formulas'_errors_in_%_of_r²SCAN's_distance": {"ZBL": 36.6, "Kr–C": 41.2, "Molière": 49.9}, "of_the_methods_but_Hartree–Fock": {"spread_in_%_of_r²SCAN's_distance": 3.3, "against_ZBL": "all stop the atoms closer together"}}, {"energy_eV": 30, "distance_Å": {"r²SCAN": 0.915, "LDA": 0.904, "PBE0": 0.916, "ωB97M-V": 0.919, "Hartree–Fock": 0.95, "MP2": 0.913, "CCSD(T)": 0.919, "ZBL": 1.137, "Kr–C": 1.181, "Molière": 1.276}, "formulas'_errors_in_%_of_r²SCAN's_distance": {"ZBL": 24.3, "Kr–C": 29.1, "Molière": 39.5}, "of_the_methods_but_Hartree–Fock": {"spread_in_%_of_r²SCAN's_distance": 1.7, "against_ZBL": "all stop the atoms closer together"}}, {"energy_eV": 100, "distance_Å": {"r²SCAN": 0.709, "LDA": 0.705, "PBE0": 0.709, "ωB97M-V": 0.71, "Hartree–Fock": 0.714, "MP2": 0.708, "CCSD(T)": 0.709, "ZBL": 0.82, "Kr–C": 0.853, "Molière": 0.929}, "formulas'_errors_in_%_of_r²SCAN's_distance": {"ZBL": 15.8, "Kr–C": 20.3, "Molière": 31.0}, "of_the_methods_but_Hartree–Fock": {"spread_in_%_of_r²SCAN's_distance": 0.6, "against_ZBL": "all stop the atoms closer together"}}, {"energy_eV": 300, "distance_Å": {"r²SCAN": 0.538, "LDA": 0.536, "PBE0": 0.538, "ωB97M-V": 0.538, "Hartree–Fock": 0.539, "MP2": 0.538, "CCSD(T)": 0.538, "ZBL": 0.58, "Kr–C": 0.603, "Molière": 0.645}, "formulas'_errors_in_%_of_r²SCAN's_distance": {"ZBL": 7.9, "Kr–C": 12.2, "Molière": 19.9}, "of_the_methods_but_Hartree–Fock": {"spread_in_%_of_r²SCAN's_distance": 0.3, "against_ZBL": "all stop the atoms closer together"}}, {"energy_eV": 1000, "distance_Å": {"r²SCAN": 0.3646, "LDA": 0.3638, "PBE0": 0.3645, "ωB97M-V": 0.3647, "Hartree–Fock": 0.3649, "MP2": 0.3647, "CCSD(T)": 0.3646, "ZBL": 0.3728, "Kr–C": 0.3853, "Molière": 0.3922}, "formulas'_errors_in_%_of_r²SCAN's_distance": {"ZBL": 2.3, "Kr–C": 5.7, "Molière": 7.6}, "of_the_methods_but_Hartree–Fock": {"spread_in_%_of_r²SCAN's_distance": 0.2, "against_ZBL": "all stop the atoms closer together"}}, {"energy_eV": 3000, "distance_Å": {"r²SCAN": 0.2261, "LDA": 0.2259, "PBE0": 0.226, "ωB97M-V": 0.2261, "Hartree–Fock": 0.2261, "MP2": 0.2261, "CCSD(T)": 0.226, "ZBL": 0.2306, "Kr–C": 0.235, "Molière": 0.2315}, "formulas'_errors_in_%_of_r²SCAN's_distance": {"ZBL": 2.0, "Kr–C": 4.0, "Molière": 2.4}, "of_the_methods_but_Hartree–Fock": {"spread_in_%_of_r²SCAN's_distance": 0.1, "against_ZBL": "all stop the atoms closer together"}}]}, "momentum_transfer_cross_section": {"about": "The classical scattering integral of 1 − cos θ over the impact area, at that energy in the centre-of-mass frame, by our own quadrature. A calculated curve counts only where it's positive, so the pair's attraction is left out. The nuclear stopping is the energy that the moving atom loses to one at rest, integrated over the impact area, and so is that area times half its loss in a head-on collision. It's for the elements' mean masses, and leaves out electronic stopping.", "values": [{"energy_eV": 100, "area_Å²": {"r²SCAN": 1.89, "LDA": 1.86, "PBE0": 1.89, "ωB97M-V": 1.89, "MP2": 1.89, "CCSD(T)": 1.89, "ZBL": 2.61, "Kr–C": 2.83, "Molière": 3.35}, "formulas'_errors_in_%_of_r²SCAN's_area": {"ZBL": 38.6, "Kr–C": 50.0, "Molière": 77.8}, "nuclear_stopping": {"N on Ni": {"energy_in_the_laboratory_eV": 124, "eV_Å²": {"r²SCAN": 72.6, "ZBL": 101.0}}, "Ni on N": {"energy_in_the_laboratory_eV": 519, "eV_Å²": {"r²SCAN": 304.0, "ZBL": 422.0}}}}, {"energy_eV": 300, "area_Å²": {"r²SCAN": 1.11, "LDA": 1.1, "PBE0": 1.11, "ωB97M-V": 1.11, "MP2": 1.11, "CCSD(T)": 1.11, "ZBL": 1.36, "Kr–C": 1.48, "Molière": 1.73}, "formulas'_errors_in_%_of_r²SCAN's_area": {"ZBL": 22.9, "Kr–C": 33.0, "Molière": 55.7}, "nuclear_stopping": {"N on Ni": {"energy_in_the_laboratory_eV": 372, "eV_Å²": {"r²SCAN": 128.0, "ZBL": 158.0}}, "Ni on N": {"energy_in_the_laboratory_eV": 1557, "eV_Å²": {"r²SCAN": 537.0, "ZBL": 661.0}}}}, {"energy_eV": 1000, "area_Å²": {"r²SCAN": 0.557, "LDA": 0.555, "PBE0": 0.557, "ωB97M-V": 0.557, "MP2": 0.558, "CCSD(T)": 0.557, "ZBL": 0.597, "Kr–C": 0.642, "Molière": 0.699}, "formulas'_errors_in_%_of_r²SCAN's_area": {"ZBL": 7.2, "Kr–C": 15.3, "Molière": 25.5}, "nuclear_stopping": {"N on Ni": {"energy_in_the_laboratory_eV": 1239, "eV_Å²": {"r²SCAN": 215.0, "ZBL": 230.0}}, "Ni on N": {"energy_in_the_laboratory_eV": 5190, "eV_Å²": {"r²SCAN": 899.0, "ZBL": 964.0}}}}, {"energy_eV": 3000, "area_Å²": {"r²SCAN": 0.237, "LDA": 0.236, "PBE0": 0.237, "ωB97M-V": 0.237, "MP2": 0.237, "CCSD(T)": 0.237, "ZBL": 0.247, "Kr–C": 0.261, "Molière": 0.262}, "formulas'_errors_in_%_of_r²SCAN's_area": {"ZBL": 4.3, "Kr–C": 10.1, "Molière": 10.6}, "nuclear_stopping": {"N on Ni": {"energy_in_the_laboratory_eV": 3716, "eV_Å²": {"r²SCAN": 274.0, "ZBL": 286.0}}, "Ni on N": {"energy_in_the_laboratory_eV": 15571, "eV_Å²": {"r²SCAN": 1150.0, "ZBL": 1200.0}}}}]}, "electronic_states": {"about": "In r²SCAN. The screening is the energy as a share of the bare nuclei's repulsion. The spin is the excess of electrons with one spin over those with the other, or 2S. Where S² is well over S(S + 1), the determinant mixes several spin states, and its spin needn't be the true ground state's. Other methods' spins are given where their lowest configuration's differs. A dipole is positive if the second atom's end is. The next configuration's energy is over the lowest's, and is given only where one that was run lies within 1 eV. It has to differ in its numbers of σ, π, δ or φ electrons, or of doubly filled orbitals.", "values": [{"distance_Å": 0.125, "screening": 0.421, "electrons": "16 σ, 15 π, 4 δ", "spin": 1, "S²": 0.76, "highest_filled_level_eV": -6.52, "dipole_D": -0.87, "starts_tried": 5}, {"distance_Å": 0.15, "screening": 0.365, "electrons": "16 σ, 15 π, 4 δ", "spin": 1, "S²": 0.77, "highest_filled_level_eV": -6.11, "dipole_D": -0.23, "starts_tried": 7}, {"distance_Å": 0.2, "screening": 0.276, "electrons": "16 σ, 15 π, 4 δ", "spin": 1, "S²": 0.77, "highest_filled_level_eV": -5.51, "dipole_D": 0.33, "starts_tried": 8}, {"distance_Å": 0.25, "screening": 0.213, "electrons": "16 σ, 15 π, 4 δ", "spin": 1, "S²": 0.77, "highest_filled_level_eV": -5.49, "dipole_D": 0.15, "starts_tried": 9}, {"distance_Å": 0.3, "screening": 0.169, "electrons": "16 σ, 15 π, 4 δ", "spin": 1, "S²": 0.77, "highest_filled_level_eV": -5.64, "dipole_D": -0.28, "starts_tried": 7}, {"distance_Å": 0.35, "screening": 0.137, "electrons": "16 σ, 15 π, 4 δ", "spin": 1, "S²": 0.77, "highest_filled_level_eV": -5.79, "dipole_D": -0.81, "starts_tried": 6}, {"distance_Å": 0.4, "screening": 0.112, "electrons": "16 σ, 15 π, 4 δ", "spin": 1, "S²": 0.77, "highest_filled_level_eV": -5.87, "dipole_D": -1.15, "starts_tried": 12}, {"distance_Å": 0.45, "screening": 0.0887, "electrons": "17 σ, 14 π, 4 δ", "spin": 3, "S²": 3.76, "highest_filled_level_eV": -6.01, "dipole_D": 0.02, "starts_tried": 12}, {"distance_Å": 0.5, "screening": 0.0691, "electrons": "17 σ, 14 π, 4 δ", "spin": 3, "S²": 3.75, "highest_filled_level_eV": -5.33, "dipole_D": -0.35, "next_configuration_eV": 0.93, "starts_tried": 11}, {"distance_Å": 0.6, "screening": 0.042, "electrons": "17 σ, 14 π, 4 δ", "spin": 3, "S²": 3.75, "highest_filled_level_eV": -5.17, "dipole_D": -0.99, "starts_tried": 11}, {"distance_Å": 0.7, "screening": 0.0261, "electrons": "17 σ, 14 π, 4 δ", "spin": 3, "S²": 3.75, "highest_filled_level_eV": -5.13, "dipole_D": -1.16, "starts_tried": 11}, {"distance_Å": 0.8, "screening": 0.0166, "electrons": "17 σ, 14 π, 4 δ", "spin": 3, "S²": 3.75, "highest_filled_level_eV": -5.12, "dipole_D": -1.04, "starts_tried": 11}, {"distance_Å": 0.9, "screening": 0.0105, "electrons": "17 σ, 14 π, 4 δ", "spin": 3, "S²": 3.75, "highest_filled_level_eV": -5.14, "dipole_D": -0.63, "starts_tried": 11}, {"distance_Å": 1.0, "screening": 0.00623, "electrons": "17 σ, 14 π, 4 δ", "spin": 3, "S²": 3.75, "highest_filled_level_eV": -5.21, "dipole_D": 0.0, "next_configuration_eV": 0.95, "starts_tried": 11}, {"distance_Å": 1.1, "screening": 0.00323, "electrons": "17 σ, 14 π, 4 δ", "spin": 3, "S²": 3.75, "highest_filled_level_eV": -5.31, "dipole_D": 0.75, "next_configuration_eV": 0.79, "starts_tried": 11}, {"distance_Å": 1.2, "screening": 0.00117, "electrons": "17 σ, 14 π, 4 δ", "spin": 3, "S²": 3.75, "highest_filled_level_eV": -5.41, "dipole_D": 1.48, "spin_in_other_methods": {"MP2": 1}, "next_configuration_eV": 0.64, "starts_tried": 26}, {"distance_Å": 1.3, "screening": -0.000183, "electrons": "17 σ, 14 π, 4 δ", "spin": 3, "S²": 3.76, "highest_filled_level_eV": -5.49, "dipole_D": 2.14, "spin_in_other_methods": {"MP2": 1, "CCSD(T)": 1}, "next_configuration_eV": 0.52, "starts_tried": 28}, {"distance_Å": 1.4, "screening": -0.000997, "electrons": "17 σ, 14 π, 4 δ", "spin": 3, "S²": 3.76, "highest_filled_level_eV": -5.53, "dipole_D": 2.69, "spin_in_other_methods": {"MP2": 1, "CCSD(T)": 1}, "next_configuration_eV": 0.43, "starts_tried": 30}]}, "convergence_with_the_basis": [{"distance_Å": 0.25, "r²SCAN_eV": {"double_zeta": 2422.4, "triple_zeta": 2401.7, "quadruple_zeta": 2401.0}, "triple_over_quadruple_in_%": 0.0}, {"distance_Å": 0.5, "r²SCAN_eV": {"double_zeta": 396.3, "triple_zeta": 390.1, "quadruple_zeta": 389.6}, "triple_over_quadruple_in_%": 0.1}, {"distance_Å": 0.9, "r²SCAN_eV": {"double_zeta": 34.12, "triple_zeta": 32.78, "quadruple_zeta": 32.68}, "triple_over_quadruple_in_%": 0.3}, {"distance_Å": 1.2, "r²SCAN_eV": {"double_zeta": 3.002, "triple_zeta": 2.745, "quadruple_zeta": 2.729}, "triple_over_quadruple_in_%": 0.6}], "against_VASP": {"about": "How close VASP's PAW files can come. These are other runs than those above: r²SCAN without spin and with Fermi smearing of 0.3 eV, for the pair and its atoms, so that both codes treat spin and occupations alike. The values are free energies. VASP had its PBE-made files, a cubic box of 11 Å and the stated cutoff. Its error is against PySCF with all electrons, and includes those of its frozen cores, its overlapping spheres, its cutoff and its box, and that of PySCF's basis. The box's reached 3.5% in tests with Cs, at 3 eV. VASP's error is given as a percentage only where the all-electron repulsion is over 3 eV. A null is a run that didn't converge or finish, as VASP's may not where its spheres overlap far.", "values": [{"distance_Å": 0.7, "all_electrons_eV": 102.6, "VASP_eV": {"N and Ni at 400 eV": 114.9, "N and Ni_pv at 400 eV": 139.5, "N_h_GW and Ni_sv_GW at 900 eV": 120.2}, "error_in_%": {"N and Ni at 400 eV": 12.0, "N and Ni_pv at 400 eV": 35.9, "N_h_GW and Ni_sv_GW at 900 eV": 17.1}}, {"distance_Å": 0.8, "all_electrons_eV": 55.75, "VASP_eV": {"N and Ni at 400 eV": 69.62, "N and Ni_pv at 400 eV": 75.34, "N_h_GW and Ni_sv_GW at 900 eV": 62.93}, "error_in_%": {"N and Ni at 400 eV": 24.9, "N and Ni_pv at 400 eV": 35.1, "N_h_GW and Ni_sv_GW at 900 eV": 12.9}}, {"distance_Å": 0.9, "all_electrons_eV": 29.96, "VASP_eV": {"N and Ni at 400 eV": 39.86, "N and Ni_pv at 400 eV": 39.79, "N_h_GW and Ni_sv_GW at 900 eV": 32.59}, "error_in_%": {"N and Ni at 400 eV": 33.0, "N and Ni_pv at 400 eV": 32.8, "N_h_GW and Ni_sv_GW at 900 eV": 8.8}}, {"distance_Å": 1.0, "all_electrons_eV": 14.67, "VASP_eV": {"N and Ni at 400 eV": 20.57, "N and Ni_pv at 400 eV": 19.46, "N_h_GW and Ni_sv_GW at 900 eV": 15.61}, "error_in_%": {"N and Ni at 400 eV": 40.3, "N and Ni_pv at 400 eV": 32.7, "N_h_GW and Ni_sv_GW at 900 eV": 6.4}}, {"distance_Å": 1.1, "all_electrons_eV": 5.3, "VASP_eV": {"N and Ni at 400 eV": 8.459, "N and Ni_pv at 400 eV": 7.641, "N_h_GW and Ni_sv_GW at 900 eV": 5.653}, "error_in_%": {"N and Ni at 400 eV": 59.6, "N and Ni_pv at 400 eV": 44.2, "N_h_GW and Ni_sv_GW at 900 eV": 6.6}}, {"distance_Å": 1.2, "all_electrons_eV": -0.34, "VASP_eV": {"N and Ni at 400 eV": 1.226, "N and Ni_pv at 400 eV": 0.803, "N_h_GW and Ni_sv_GW at 900 eV": -0.184}}, {"distance_Å": 1.3, "all_electrons_eV": -3.56, "VASP_eV": {"N and Ni at 400 eV": -2.815, "N and Ni_pv at 400 eV": -3.024, "N_h_GW and Ni_sv_GW at 900 eV": -3.468}}, {"distance_Å": 1.4, "all_electrons_eV": -5.225, "VASP_eV": {"N and Ni at 400 eV": -4.865, "N and Ni_pv at 400 eV": -4.982, "N_h_GW and Ni_sv_GW at 900 eV": -5.161}}, {"distance_Å": 1.5, "all_electrons_eV": -5.917, "VASP_eV": {"N and Ni at 400 eV": -5.726, "N and Ni_pv at 400 eV": -5.803, "N_h_GW and Ni_sv_GW at 900 eV": -5.869}}, {"distance_Å": 1.6, "all_electrons_eV": -6.024, "VASP_eV": {"N and Ni at 400 eV": -5.908, "N and Ni_pv at 400 eV": -5.965, "N_h_GW and Ni_sv_GW at 900 eV": -5.989}}, {"distance_Å": 1.8, "all_electrons_eV": -5.399, "VASP_eV": {"N and Ni at 400 eV": -5.333, "N and Ni_pv at 400 eV": -5.37, "N_h_GW and Ni_sv_GW at 900 eV": -5.375}}]}, "notes_on_the_results": {"doubts": ["The free Ni atom was run several times, for different pairs, and ended in determinants within 0.001 eV of each other, which differ in how its open shell is filled. Their highest filled levels run from -5.02 to -4.99 eV, so that level is unsure by 0.6%.", "At 1.2, 1.3, 1.4 Å MP2 is over 1.5 eV and over 10% from CCSD(T), so its second order isn't enough there."]}, "run_times": ["a free atom's levels in PySCF, in r²SCAN and then Hartree–Fock, to choose its frozen core, 2 runs (1 atoms): 2 to 14 s each on 16 vCPUs (AMD EPYC).", "all-electron runs of a free atom in PySCF: a search of its configurations in r²SCAN, and then LDA, PBE0, ωB97M-V, Hartree–Fock, MP2 and CCSD(T), 2 runs (1 atoms): 9 to 200 s each on 16 vCPUs (AMD EPYC).", "all-electron runs of the pair at each distance in PySCF: a search of its configurations in r²SCAN, and then LDA, PBE0, ωB97M-V, Hartree–Fock, MP2 and CCSD(T) (2 atoms): 5,721 s on 16 vCPUs (Intel Xeon).", "a search of the pair's configurations, in all-electron Hartree–Fock in PySCF (2 atoms): 283 s on 16 vCPUs (Intel Xeon).", "all-electron runs of a free atom in PySCF, from each high-spin filling of its s and d orbitals: r²SCAN, LDA, PBE0, ωB97M-V, Hartree–Fock, MP2 and CCSD(T) (1 atoms): 283 s on 16 vCPUs (Intel Xeon).", "all-electron r²SCAN single points without spin in PySCF, of the pair and its atoms (2 atoms): 92 s on 16 vCPUs (AMD EPYC)."]}